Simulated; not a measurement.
{"formula": "NaGdMo2O8", "space_group": "I-4", "property": "magnetic ordering temperature, exchange couplings and magnons", "method": {"name": "r²SCAN fit to collinear orders' energies, with a classical Monte Carlo", "program": "The DFT code and UppASD 6.0.2", "known_error": "Our tests had too few crystals with such spins to give its error."}, "notes": ["These values belong to the calculated collinear order, which may well not be the real one, and another order would have others.", "The couplings are from the energies of collinear orders, with the relaxed crystal held. 6 runs were made, in cells of up to 24 atoms. The k-meshes have 36 to 40 points.", "The model leaves out anisotropy, which can hold a collinear order against a small gain.", "The Curie–Weiss temperature is much rougher than an ordering temperature, and can have the wrong sign where couplings compete.", "A coupling's neighbours are the number of such pairs that an atom of its first site has, on average.", "With the same couplings, quantum spins S would have mean-field and Curie–Weiss temperatures (S + 1)/S times as large as these classical ones.", "The model leaves out the spins' dipolar energy, which matters where they order at a few kelvin.", "The remaining notes are on the crystal's structure and ground state.", "In a wide-gap oxide of Ti, V, Nb, Ta, Mo or W, the gap in r²SCAN is typically 0 to 15% below the measured edge of absorption, by our tests.", "r²SCAN can choose the wrong magnetic order, or give one to a crystal that really has none."], "caution": "Some of these results are doubtful; see the notes after them.", "structure": {"cell": {"a": 5.221, "c": 11.332}, "sites": [["Na", "2a", 0, 0, 0], ["Gd", "2c", 0, 0.5, 0.25], ["Mo", "2b", 0, 0, 0.5], ["Mo", "2d", 0, 0.5, 0.75], ["O", "8g", 0.1452, 0.2411, 0.4119], ["O", "8g", 0.1579, 0.7431, 0.832]], "relaxed_in": "r²SCAN", "starting_structure": "a calculated one from the Open Quantum Materials Database"}, "values": {"curie_temperature_K": null, "mean_field_temperature_K": null, "curie_weiss_temperature_K": -0.46, "model_keeps_the_order": false, "magnon_bandwidth_meV": null, "mean_spins_with_what_they_induce_μB": {"Gd": 7.0}, "chief_couplings": [{"pair": "Gd–Gd", "distance_Å": 5.22, "neighbours": 4, "J_meV": -0.03}, {"pair": "Gd–Gd", "distance_Å": 6.76, "neighbours": 8, "J_meV": 0.0}, {"pair": "Gd–Gd", "distance_Å": 7.38, "neighbours": 4, "J_meV": 0.0}]}, "ground_state": {"method": "r²SCAN", "program": "dft", "energy_above_hull_meV_per_atom": 0, "magnetic_order": "ferromagnetic", "kind_of_order_is_decided_in_this_method": false}, "notes_on_the_results": {"notes": ["They are fitted to E = −Σ J e·e over pairs of unit vectors, so a positive J favours parallel spins. There are 3 couplings, out to 7.4 Å, which take in those of longer bonds. They have as many terms as there are energies, so nothing tests the fit. One of the orders lies 0.12 meV per spin below the calculated order.", "All of one atom's couplings add up to: Gd −0.12 meV.", "Cooled in UppASD, the model ends in a spiral or canted state, 0.12 meV per spin below this order. In that state the Gd–Gd pairs at 5.22 Å that are parallel in this order have a mean cosine of −1.00, and the Gd–Gd pairs at 6.76 Å that are parallel in this order have a mean cosine of 0.00.", "In a classical Monte Carlo (UppASD) the cooled state orders at 0.22 K, against 0.49 K in mean field. Since that state isn't the collinear order that was calculated, neither of its temperatures is given as a value. In one direction its order has next to no stiffness, since its layers or chains are hardly coupled or since couplings cancel, and a lone layer or chain of such spins never quite orders. So the Monte Carlo's figure is only an estimate: the temperature at which the order spreads across the finite sample that was simulated, or across one of its layers. Whether and where the real crystal orders would depend on its anisotropy and on quantum fluctuations, which are left out.", "The remaining notes are on the crystal's structure and ground state.", "The magnetic order is undecided, since the lowest states are too close to rank with confidence.", "The gap depends on the order: in r²SCAN and on the same k-points, another state, with opposed spins and no net moment, has a gap that is 0.06 eV wider."]}, "run_times": {"this_property": ["r²SCAN single point, 4 runs (24 atoms, spin-polarised): from 11 s (36 k-points) to 18 s (40 k-points) on 16 vCPUs (Intel Xeon), summing to 57 s.", "r²SCAN single point, 2 runs (24 atoms, 36 k-points, spin-polarised): 26 s each on 4 vCPUs (Intel Xeon).", "UppASD, classical Heisenberg Monte Carlo temperature scan with the model's ground state (1 spin and 8 couplings per cell, supercells of some thousands of spins): 37 s on 16 vCPUs (Intel Xeon).", "Together these used 29 vCPU-minutes."]}}